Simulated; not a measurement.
{"formula": "Sb2Te3", "space_group": "R-3m", "property": "point defect", "of": {"defect": "interstitial Te"}, "method": {"name": "r²SCAN+rVV10 supercell at one k-point, searched from several starting structures in PBEsol, corrected for its size, and set against HSE06's band edges, with the energies of the states that are stable or nearly so from a larger supercell of 95 atoms", "program": "VASP 6.6.1, with our DFT code for the band edges and the permittivity, and pydefect 0.10.1 for the correction", "known_error": "This sort of defect wasn't checked systematically, but donors' levels deeper than 0.1 eV were 0.4 eV from measured ones on average, and anion vacancies' 0.6 eV; formation energies were 0.5 eV off for Schottky and Frenkel pairs, nearly all in halides, and a like calculation of neutral oxygen vacancies was 0.8 eV off; those tests had no larger supercell."}, "notes": ["The remaining notes are on the crystal's structure and ground state.", "The ground state's two gaps alone don't show whether spin–orbit coupling has inverted the bands.", "Without spin–orbit coupling, a narrow gap in r²SCAN+rVV10 of a compound of Sb, Te, Hg or Tl can be too wide as well as too narrow.", "With spin–orbit coupling a gap in r²SCAN+rVV10 is usually too narrow, unless the bands are inverted, so it needn't be nearer the real one than the gap without."], "caution": "Some of these results are doubtful; see the notes after them.", "values": {"host_band_gap_eV": 0.43, "stable_charges": [0], "transition_levels": [], "formation_energy_with_fermi_level_at_valence_band_top_eV": {"+2": 2.11, "+1": 1.99, "0": 1.8, "-2": 3.12}, "formation_energy_with_fermi_level_in_mid_gap_eV": 1.8, "growth_for_these_energies": {"favours_the_defect": "most", "chemical_potentials_from_elements_at_0_K_eV": {"Te": 0.0}, "in_equilibrium_with": ["elemental Te"]}, "opposite_growth": {"chemical_potentials_from_elements_at_0_K_eV": {"Te": -0.22}, "in_equilibrium_with": ["elemental Sb"], "adds_to_formation_energy_eV": 0.22}}, "structure": {"cell": {"a": 4.284, "c": 30.999}, "sites": [["Sb", "6c", 0, 0, 0.3971], ["Te", "3a", 0, 0, 0], ["Te", "6c", 0, 0, 0.2148]], "relaxed_in": "r²SCAN+rVV10", "starting_structure": "a measured one from the Crystallography Open Database"}, "ground_state": {"method": "r²SCAN+rVV10", "program": "our DFT code", "energy_above_hull_meV_per_atom": 0, "magnetic_order": "none"}, "notes_on_the_results": {"notes": ["Charges from +2 to −2 were calculated, in a supercell of 50 atoms whose images lie 11.3 Å apart. There, at one mean-value k-point, away from Γ, VASP relaxed 25 defect structures with PBEsol, and then, with r²SCAN+rVV10, the best at each charge that the defect held. A relaxation stops, often at its first step in the second functional, once it is predicted to gain under 4 meV more in the first or 8 meV in the second, and that gain is counted. One that runs out of steps may have up to 50 meV left. The size correction (after Kumagai and Oba) uses a static permittivity of 26 to over 200 by axis, from our DFT code's perturbation theory with r²SCAN. That functional gives this crystal a direct gap of only 0.31 eV, so the permittivity is a rough one, from a coarse k-mesh that avoids the points of high symmetry.", "Aligned by the mean electrostatic potential, HSE06's valence-band top lies 0.12 eV below r²SCAN+rVV10's, and its conduction-band bottom 0.04 eV above r²SCAN+rVV10's, whose gap is 0.28 eV with the supercell's settings. These values leave out spin–orbit coupling, which narrows the ground state's gap by 0.20 eV. Unless it is said below, a deep level stays put while those edges move, so its depth changes by that edge's shift.", "With r²SCAN+rVV10, VASP also relaxed the states that are stable or nearly so in a larger supercell, of 95 atoms whose images lie 14.9 Å apart, and corrected them likewise. That changed their energies by +0.01 eV at +2, −0.19 eV at +1, −0.21 eV at 0 and 0.00 eV at −2. The results include those changes, while the structures and any other state's energy are the first cell's. Counting from the valence-band top, the first cell alone gave no level in the gap. A still larger cell might move the formation energy by up to as much again, either way.", "The defect is neutral at every Fermi level, with no level in the gap. No positive state was found to be stable in the gap (though the crossing (+1/0) lies only 0.19 eV inside the valence band). No negative state was found to be stable in the gap (though the crossing (0/−2) lies only 0.22 eV inside the conduction band).", "At a charge of 0, it has 1 Te at 2.69 Å and 2 Sb at 2.90 to 3.02 Å, and one Te atom has moved 1.5 Å away from it.", "At a charge of +2 it or the atoms near it can rearrange, but the best such structure that was found misses being stable by 0.31 eV where it comes nearest: it has 3 Te at 2.69 to 2.90 Å, and one Te atom has moved 0.7 Å away from it.", "Not every starting structure settled in the search for a distortion that traps a hole at a charge of −2, so a lower state at a charge of −1 may have been missed.", "At a charge of +1, where it isn't stable, the last carriers may be the band's own, which only so small a cell holds near the defect. Only its likeliest places were calculated, so a lower one may have been missed. Only the nearest neighbours are listed, so longer bonds may be left out.", "The remaining notes are on the crystal's structure and ground state.", "Learned potentials relaxed some other structures of this formula and put them higher, and DFT didn't calculate them, so one may still be lower."]}, "run_times": {"this_property": ["Our DFT code, r²SCAN single point, 2 runs (5 atoms): 3 s (64 k-points) and 5 s (338 k-points) on 4 vCPUs (AMD EPYC 9R45).", "Our DFT code, r²SCAN single point with band energies (5 atoms, 169 k-points, bands at 88 k-points): 3 s on 16 vCPUs (Intel Xeon).", "Our DFT code, r²SCAN single point with band energies, 4 runs (5 atoms): from 3 s (121 k-points, bands at 4 k-points) to 5 s (169 k-points, bands at 23 k-points) on 4 vCPUs, summing to 16 s.", "Our DFT code, HSE06 single point with band energies (5 atoms, 100 k-points, bands at 8 k-points): 64 s on 16 vCPUs (AMD EPYC).", "Our DFT code, r²SCAN DFPT permittivity and Born charges with their ground state (5 atoms, 50 k-points): 73 s on 4 vCPUs (AMD EPYC).", "Our DFT code, r²SCAN DFPT Γ-point phonons with their ground state (5 atoms, 50 k-points): 2.5 min on 4 vCPUs (AMD EPYC).", "pydefect, finite-size charge corrections, 23 runs: 2 to 3 s each on 4 vCPUs, summing to 66 s.", "Its runs, timed or not, include those on the perfect crystal, and any on an element, but not those behind its hull of competing phases."]}}